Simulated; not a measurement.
{"material": "amorphous SiO₂/largely crystalline HfO₂ with an oxide layer of Y, at 10.9×10¹⁴ cations/cm²", "family": "thinner and thicker dipole layers between amorphous silica and largely crystalline hafnia", "design": {"dopant": "Y", "codopant": null, "share": 50, "cations": 12}, "added_cations_1e14_per_cm2": {"Y": 10.88}, "method": "Learned potentials made this structure. NEP89 quenched the two films, and PET-MAD relaxed them, and then, with every mass set to 25 u, melted the middle of the stack at 5000 K, held it at 3200 K for 4.5 ps, cooled it to 1400 K in 9 ps and then to 100 K, and relaxed it. r²SCAN in our DFT code at 500 eV (PAW, Γ point, dipole correction) then relaxed it for up to 12 steps, towards 0.12 eV/Å. Atoms tagged 0 stayed where the potentials put them, and those tagged 2 moved as one body. The undoped stacks' and crystalline oxides' values were calculated beforehand in our DFT code, with the same PAW files. A threshold shift is the vacuum step of a blank, which is the same stack with a layer of HfO₂, less this stack's. The blank's layer has as many cations as this one. What HSE06 adds to the blank is taken from a blank with eight. No cell was tested for whether bonds still join the silica to the hafnia.", "check_against_measurements": {"summary": "At these doses this method failed its check, on La, Al and Y. With 4 cations their shifts from the blank were 0.165 V off (root mean square), where predicting no shift gives 0.166, and with 12 they were 0.37 V off, against 0.29. From the stack with no layer, which wasn't the check's zero, they were 0.05 and 0.20 V off. At both doses the three came out in the measured order, and differences between them were 0.04 and 0.31 V off, against 0.26 and 0.47 for predicting none. The measured values were interpolated or scaled from other doses. The other elements, and the gap, thickness and energy, are unchecked.", "properties": {}}, "limits": "There is no silicon channel, gate metal or fixed charge, and the layer was put at the interface by hand. The potentials have no explicit long-range electrostatics. PET-MAD's energies favour large dipoles more than r²SCAN's do, so it probably exaggerates differences between layers. The slab's free faces can set its gap. The melt's height is fixed by an assumed volume for each oxide, which the added thickness mostly repeats.", "zero_of_the_shifts": "The blank only adds HfO₂ to HfO₂, which should shift nothing, yet its vacuum step lies 0.41 ± 0.05 V from that of the stack with no layer, for an unknown cause. So the zero of these shifts is unsure by about that much, and those from the blank were mostly more negative than the measured ones.", "cells": 128, "threshold_shift_V": {"mean": -0.667, "standard_error": 0.079}, "added_thickness_angstrom": {"mean": 3.839, "standard_error": 0.023}, "slab_gap_r2SCAN_plus_HSE06_opening_eV": {"mean": 4.951, "standard_error": 0.04}, "energy_per_cation_from_crystalline_oxide_eV": {"mean": -0.014, "standard_error": 0.022}, "single_cells_shifts_V": [0.22, 0.93, -1.67, 0.9, -1.23, -1.12, -0.1, -1.64, -0.3, -0.96, -0.47, -0.97, -0.18, 0.2, -0.81, -0.04, -1.62, -1.69, -0.53, -1.48, -0.05, -0.61, 0.26, -0.89, -0.33, 1.51, -0.55, -1.08, -1.39, -1.9, -2.71, 0.26, -1.45, -1.44, -1.3, -0.07, -1.28, 0.86, -0.33, -0.61, -1.28, 0.08, -2.05, -0.43, -1.52, 0.22, -0.31, -1.3, 0.29, -0.0, -0.15, -0.93, -2.21, 0.44, -0.84, -0.24, 0.49, -1.28, -1.13, -1.04, -0.73, -0.85, -1.73, -1.03, -3.18, 0.08, -1.26, 2.1, -0.26, -0.03, 0.02, -0.54, -2.14, 0.54, -1.42, -0.57, 0.16, -0.46, -2.45, 0.22, -0.37, -1.01, 0.76, -0.72, -1.85, -0.92, -1.24, -0.43, -1.09, 0.92, -1.17, -0.43, -0.64, -1.63, -0.67, -1.82, -0.88, -1.77, -1.61, -0.59, 0.96, 0.27, 0.0, -0.32, -0.67, -1.33, -1.09, 0.41, -1.11, -1.29, 0.92, -2.24, -1.67, -1.12, 0.73, -0.45, -0.35, -0.59, -1.12, -1.17, -0.16, -0.87, -1.26, -1.65, -1.08, -0.1, -0.39, 0.89], "report": "Means over 128 cells, each ± its standard error. Learned potentials melted, quenched and relaxed them, and r²SCAN relaxed their middles further.\nThreshold shift from the blank: −0.67 ± 0.08 V. Single cells scatter by 0.89 V, with quartiles of −1.28, −0.67 and −0.07 V.\nThat is a dipole of −0.16 ± 0.02 D for each added cation, counted positive where the hafnia's side is positive.\nFrom the stack with no layer, the shift would be −0.26 ± 0.08 V. At this dose that zero came nearer the measurements, on the three elements that were compared.\nFormal ionic charges on the same atoms, with no electronic screening, would give −1.05 ± 0.31 V from the blank.\nIn 4 of the cells, HSE06 at fixed atoms moves the shift by +0.01 ± 0.02 V. That isn't included.\nMeasured with Y alone, in other stacks: −0.14 V for 0.1 nm of its oxide, and −0.22 V for 0.7 nm (Zheng et al., IEEE Transactions on Electron Devices, 2022).\nY: effective coordination number 5.3, with Y–O bonds of 2.26 Å. Of its oxygens, 42% also bind Si and 53% Hf. Its depths have a standard deviation of 2.3 Å.\nAgainst the stack with no layer, Si–O–Si bridges change by −3.3 ± 0.2 a cell, and oxygens on just one Si by +6.8 ± 0.4. Against the blank, whose HfO₂ itself opens about two bridges, they change by −1.0 ± 0.2 and +2.0 ± 0.4.\nThickness added to the stack with no layer: +3.84 ± 0.02 Å. The melt was held 4.08 Å taller, by an assumed 37.5 Å³ for each added cation with its oxygen, so this thickness mostly repeats an input.\nGap of the whole slab: 4.95 ± 0.04 eV, against 5.10 in the blank. It is r²SCAN's mean of 3.94 eV, plus the 1.01 eV that HSE06 adds in 4 of the cells.\nIn r²SCAN the highest filled state lies 95% on O, with 26% in the two unmelted outer layers. In r²SCAN the lowest empty state lies 50% on O, 35% on Hf, 9% on Y, 6% on Si, with 56% in the two unmelted outer layers. A state's shares are as our DFT code divides it among the atoms, and another division would give other shares.\nEnergy to take in a cation from Y₂O₃ (space group 206, relaxed in r²SCAN in VASP): −0.01 ± 0.02 eV. It includes what the fast quench leaves in the glass.\nThe blank's layer has as many cations as this one. What HSE06 adds to the blank is taken from a blank with eight. No cell was tested for whether bonds still join the silica to the hafnia.\nr²SCAN's root mean square force on the melted atoms was 0.20 eV/Å before it relaxed them. The largest force left in a cell has a median of 0.11 eV/Å, and is at most 1.70.", "run_times": ["melt and quench of 2 cells with the learned potential PET-MAD, 64 runs (174 atoms): 2,222 to 5,512 s each on 4 vCPUs (AMD EPYC, Intel Xeon).", "r²SCAN relaxation in our DFT code, 128 runs (174 atoms): 111 to 937 s each on 16 vCPUs (AMD EPYC, Intel Xeon).", "HSE06 single point in our DFT code, 4 runs (174 atoms): 446 to 554 s each on 16 vCPUs (AMD EPYC)."]}